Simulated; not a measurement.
{"material": "Ag(111) on HfO₂(101) (tetragonal zirconia structure)", "family": "metal films on oxides and halides", "design": {"metal": "Ag(111)", "substrate": "t-HfO2(101)"}, "interface": "Ag(111) on HfO₂(101) (tetragonal zirconia structure)", "metal_structure": "fcc", "model": "A clean film on a clean face, at 0 K. It is strained to a common cell with at least six of its atoms to a layer, and never to a smaller one or a multiple of that, even where the two lattices match, so it usually meets the face at many different sites. The work of adhesion is the work to part them, or twice the metal's surface energy if that is less. The contact angle follows from it by the Young–Dupré equation.", "method": "r²SCAN+rVV10 with PAW at 450 eV, in the DFT code. The learned potential PET-MAD searched for the face's reconstruction and the film's placing, and DFT relaxed the lowest that it found, with the ceramic's lower half held and the film's outer layers rigid. There is no dipole correction. Each material's crystal and surface energy, and an insulator's band edges, were calculated once beforehand, and aren't among this design's timed runs.", "check_against_measurements": {"summary": "The work of adhesion was compared with published wetting, mostly read at second hand (Harding 1970, Ogino 1973, Li 1992, Gladkikh 2015, and others). Nearly all is of liquid drops, whose works were divided by 0.78, the median ratio of the liquids' measured tensions to the calculated surface energies. On 46 pairs, changes were 0.73 J/m² off, against 0.84 for predicting none, but changes of substrate alone were no better than predicting none, and Fe, Co and Ni on silica came out about 1 J/m² too low. So the least change is supported only for a change of metal. A single contact angle, fitted to all pairs, does better, at 0.60. Pairs that reacted in the laboratory were left out, though some are allowed here, such as Ti on MgO. The angle was not scored, and the height and the barrier are unchecked. Three pairs that were found later, on Y₂O₃ and BaTiO₃, were missed by 0.4 to 0.6 J/m², and leave those figures nearly as they are. Only 16 of the listed crystals were compared, so the rest are unchecked, as are films of Sb, Bi and compounds.", "properties": {"work of adhesion": {"bar": "missed, with an error in a change of 0.73 J/m² where at most 0.45 was allowed, and 73% of signs right where 80% were needed", "least_change_taken_as_resolved": "0.8 J/m²"}}, "failed": {"a work of adhesion's change between two substrates": "an error in a change of 0.68 J/m², against a bar of 0.45 and 0.60 for predicting no change"}}, "known_limit": "The work to part is the strained film's, while the metal's surface energy is the unstrained one. The contact angle, the cap on the work of adhesion and any interface energy therefore mix the two, and may be biased where the strain changes the film's area by over 5%, as it does in this cell. The size of that bias wasn't calculated.", "work_of_adhesion_J_per_m2": 0.68, "work_to_part_J_per_m2": 0.68, "work_to_part_before_sides_relax_J_per_m2": 0.72, "work_to_part_by_PET_MAD_J_per_m2": 0.35, "contact_angle_degrees": 117, "metal_surface_energy_J_per_m2": 1.24, "ceramic_surface_energy_mean_of_both_faces_J_per_m2": 1.57, "first_layer_above_highest_ceramic_atom_angstrom": 2.44, "first_layer_to_nearest_ceramic_atom": {"Ag–O": {"least_angstrom": 2.45, "mean_angstrom": 2.97}, "Ag–Hf": {"least_angstrom": 3.42, "mean_angstrom": 3.59}}, "area_angstrom2": 44.9, "film_principal_strains": [-0.0481, -0.0639], "angle_as_laid_between_film_shortest_in_plane_bond_and_face_shortest_repeat_degrees": 19.4, "k_mesh": [4, 4, 1], "electron_barrier_with_HSE06_edges_eV": 2.13, "ceramic_HSE06_gap_on_its_mesh_eV": 6.36, "barrier_range_over_the_middle_atoms_eV": 0.25, "barrier_definition": "The bulk's HSE06 conduction edge, lined up on the electrostatic potential at the slab's middle atoms, less the slab's r²SCAN+rVV10 Fermi level. The range is the span of those atoms' line-ups. That span is between single sites of a thin, relaxed slab, and isn't the mean's error. In 101 test designs the innermost atoms alone moved the mean by at most about 0.25 eV.", "bulk_HSE06_and_r2SCAN_edges_seconds_on_16_CPUs": 11, "structure_relaxed_by_PET_MAD": {"cell_angstrom": [[0.0, -7.137, 0.0], [6.285, -3.569, 0.0], [0.0, 0.0, 28.558]], "elements": ["O", "O", "O", "O", "Hf", "Hf", "Hf", "Hf", "O", "O", "O", "O", "O", "O", "O", "O", "Hf", "Hf", "Hf", "Hf", "O", "O", "O", "O", "O", "O", "O", "O", "Hf", "Hf", "Hf", "Hf", "O", "O", "O", "O", "Ag", "Ag", "Ag", "Ag", "Ag", "Ag", "Ag", "Ag", "Ag", "Ag", "Ag", "Ag", "Ag", "Ag", "Ag", "Ag", "Ag", "Ag", "Ag", "Ag", "Ag", "Ag", "Ag", "Ag", "Ag", "Ag", "Ag", "Ag"], "positions_angstrom": [[5.249, -5.54, 5.5], [5.249, -9.108, 5.5], [1.784, -7.182, 5.749], [1.784, -3.613, 5.749], [4.037, -7.074, 6.448], [4.037, -3.506, 6.448], [0.816, -5.418, 6.359], [0.816, -1.849, 6.359], [3.204, -5.347, 7.045], [3.204, -8.916, 7.045], [5.906, -7.262, 7.266], [5.906, -3.693, 7.266], [1.049, -5.47, 8.417], [1.049, -1.901, 8.417], [3.782, -7.137, 8.719], [3.782, -3.569, 8.719], [6.078, -7.137, 9.303], [6.078, -3.569, 9.303], [2.936, -5.353, 9.303], [2.936, -1.784, 9.303], [5.213, -5.363, 9.958], [5.211, -8.932, 9.96], [1.672, -7.236, 10.195], [1.665, -3.679, 10.202], [3.094, -5.448, 11.376], [3.084, -1.882, 11.362], [5.819, -7.151, 11.638], [5.836, -3.584, 11.628], [1.86, -7.18, 12.242], [1.862, -3.616, 12.245], [4.973, -5.339, 12.183], [4.956, -8.918, 12.185], [0.948, -5.392, 12.873], [0.944, -1.829, 12.878], [3.73, -7.272, 13.152], [3.758, -3.664, 13.137], [5.922, -8.209, 15.764], [5.032, -5.65, 15.813], [4.129, -10.252, 15.539], [3.245, -7.677, 15.559], [8.608, -8.7, 15.756], [7.706, -13.287, 15.716], [6.821, -10.749, 15.737], [5.616, -9.746, 18.207], [4.716, -7.195, 18.235], [3.823, -4.634, 18.228], [2.939, -9.229, 18.1], [8.323, -10.257, 18.193], [7.418, -7.702, 18.246], [6.527, -12.291, 18.265], [5.311, -11.285, 20.705], [4.413, -8.736, 20.705], [3.515, -6.187, 20.705], [2.617, -3.638, 20.705], [8.005, -11.795, 20.705], [7.107, -9.246, 20.705], [6.209, -6.697, 20.705], [5.91, -8.226, 23.058], [5.012, -5.677, 23.058], [4.114, -10.266, 23.058], [3.216, -7.717, 23.058], [8.603, -8.736, 23.058], [7.706, -13.324, 23.058], [6.808, -10.775, 23.058]]}, "structure_relaxed_by_DFT": {"cell_angstrom": [[0.0, -7.137, 0.0], [6.285, -3.569, 0.0], [0.0, 0.0, 28.558]], "elements": ["O", "O", "O", "O", "Hf", "Hf", "Hf", "Hf", "O", "O", "O", "O", "O", "O", "O", "O", "Hf", "Hf", "Hf", "Hf", "O", "O", "O", "O", "O", "O", "O", "O", "Hf", "Hf", "Hf", "Hf", "O", "O", "O", "O", "Ag", "Ag", "Ag", "Ag", "Ag", "Ag", "Ag", "Ag", "Ag", "Ag", "Ag", "Ag", "Ag", "Ag", "Ag", "Ag", "Ag", "Ag", "Ag", "Ag", "Ag", "Ag", "Ag", "Ag", "Ag", "Ag", "Ag", "Ag"], "positions_angstrom": [[5.249, -5.54, 5.5], [5.249, -9.108, 5.5], [1.784, -7.182, 5.749], [1.784, -3.613, 5.749], [4.037, -7.074, 6.448], [4.037, -3.506, 6.448], [0.816, -5.418, 6.359], [0.816, -1.849, 6.359], [3.204, -5.347, 7.045], [3.204, -8.916, 7.045], [5.906, -7.262, 7.266], [5.906, -3.693, 7.266], [1.049, -5.47, 8.417], [1.049, -1.901, 8.417], [3.782, -7.137, 8.719], [3.782, -3.569, 8.719], [6.078, -7.137, 9.303], [6.078, -3.569, 9.303], [2.936, -5.353, 9.303], [2.936, -1.784, 9.303], [5.211, -5.361, 9.908], [5.21, -8.933, 9.913], [1.671, -7.231, 10.179], [1.666, -3.679, 10.188], [3.115, -5.46, 11.36], [3.098, -1.882, 11.339], [5.779, -7.146, 11.608], [5.808, -3.583, 11.605], [1.86, -7.178, 12.225], [1.862, -3.613, 12.231], [4.975, -5.327, 12.215], [4.95, -8.907, 12.206], [0.941, -5.387, 12.805], [0.943, -1.828, 12.808], [3.703, -7.3, 13.134], [3.734, -3.665, 13.104], [5.961, -8.168, 15.568], [5.069, -5.615, 15.62], [4.162, -10.212, 15.469], [3.27, -7.646, 15.516], [8.642, -8.667, 15.647], [7.737, -13.255, 15.599], [6.848, -10.712, 15.602], [5.624, -9.737, 18.029], [4.731, -7.188, 18.046], [3.839, -4.635, 18.056], [2.945, -9.228, 17.996], [8.331, -10.254, 18.038], [7.425, -7.697, 18.078], [6.532, -12.284, 18.09], [5.288, -11.299, 20.503], [4.39, -8.75, 20.503], [3.492, -6.201, 20.503], [2.594, -3.652, 20.503], [7.982, -11.809, 20.503], [7.084, -9.26, 20.503], [6.186, -6.711, 20.503], [5.886, -8.241, 22.856], [4.989, -5.692, 22.856], [4.091, -10.28, 22.856], [3.193, -7.731, 22.856], [8.58, -8.75, 22.856], [7.682, -13.339, 22.856], [6.784, -10.79, 22.856]]}, "run_times": ["search of a film's placings with PET-MAD (64 atoms): 39 s on 16 vCPUs (Intel Xeon).", "r²SCAN+rVV10 relaxation of a slab, 5 runs (28 to 64 atoms): 33 to 267 s each on 16 vCPUs (AMD EPYC, Intel Xeon).", "r²SCAN+rVV10 levels of a slab (64 atoms): 48 s on 16 vCPUs (Intel Xeon)."]}